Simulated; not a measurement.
{"title": "Al in place of Si, by its depth in Br-covered Si(001)-2×1", "sort": "surface segregation", "process": "epitaxy on Si from the vapour, or its doping, pretreatment or contamination", "equation": "Al (deep) + Si (shallow) → Al (shallow) + Si (deep)", "surface": "Br-covered Si(001)-2×1: rows of dimers, eight to a cell. Each dangling bond bears Br.", "series": [{"series": "surface segregation, as the cover changes (dopant: Al; crystal: Si; face: (001)-2×1)", "what_changes": "the cover", "here": "Br"}, {"series": "surface segregation, as the dopant changes (crystal: Si; face: (001)-2×1; cover: Br)", "what_changes": "the dopant", "here": "Al"}], "method": {"slab": "The slab has 14 atomic layers, and was built at the bulk's r²SCAN+rVV10 lattice constants. Its lowest two layers are held, as is the underside's ending of H. The top's reconstruction and cover were chosen, and weren't tested against others. The dopant was relaxed from the lattice's sites. No other form, such as an interstitial, was searched for. For this record DFT relaxed all but the 64 held atoms of the slab's 272 (AlSi₂₂₃H₃₂Br₁₆), in a periodic cell of 15.37 by 15.37 Å at 90° (2.36 nm²) that is 32.5 Å high.", "dft": "Plane-wave PAW DFT in our DFT code, with a cutoff of 510 eV (around which the plane waves fade out), the single k-point (0.25, 0.25), Gaussian smearing of 0.02 eV and a dipole correction. Each gas is one molecule in a box, at the same cutoff. Structures were converged on r²SCAN+rVV10's own forces, to 0.03 eV/Å unless a doubt says otherwise, by our optimiser, in which a learned potential only chooses the next point. Each energy is then a single point with a search for lower electronic states, magnetic ones included. The values in HSE06-D3(BJ), rev-vdW-DF2, RPBE and ωB97M-V are such single points on r²SCAN+rVV10's structures, and not those methods' own minima or saddles. RPBE has no dispersion term, so can put a state that dispersion binds, as it does a large adsorbed molecule, far too high.", "search": "Each slab was relaxed by DFT from the built lattice, with no search for rebuilt forms, so a lower form may exist."}, "known_errors": ["This sort of step missed our check against measurements. Against 6 measured segregation enthalpies on Si(001) and Ge(001), r²SCAN+rVV10 was off by 0.29 eV on average (53% of their mean size), and too low in 4. On the same structures the error was 0.30 eV (53%) in HSE06-D3(BJ), 0.26 eV (47%) in rev-vdW-DF2, 0.28 eV (51%) in RPBE. Of 9 differences over 0.3 eV between those cases, r²SCAN+rVV10 had the right sign in 8, and was off by 0.39 eV (72%) on average. The references are all one laboratory's, from growth that may not have reached equilibrium, and no compound was checked.", "On our structures, mostly of non-metals, VASP's single points repeated 133 of r²SCAN+rVV10's barriers to 0.008 eV on average (1% of their mean size), and 159 reaction energies to 0.012 eV (1%). A finer k-mesh moved such values by under 0.01 eV on average (under 1%), and by 0.17 eV at most.", "Segregation energies can depend more on the k-mesh than that average, where the dopant gives a carrier. A dopant can also give its carrier to the surface's own states, and its energy then needn't have levelled off by the deep reference's layer.", "Energies are electronic ones, extrapolated to no smearing, with no zero-point, thermal or entropy terms and no spin–orbit coupling. They hold for this slab and coverage, and the slab's size wasn't varied for this case."], "values": [{"quantity": "segregation energy to the top atomic layer", "definition": "The neutral slab's energy with the Al atom there, less that with it in the ninth atomic layer, so it's negative where the shallower site is favoured. There is one Al atom to 236 Å² of the face, so neither state is the dilute bulk's. In a covered site the Al atom starts bonded to that site's Br.", "eV": {"r²SCAN+rVV10": -0.76, "HSE06-D3(BJ)": -0.74, "rev-vdW-DF2": -0.72, "RPBE": -0.76}, "agreement": "The slab's 3 methods with dispersion agree on the sign, and span 0.04 eV, or 5% of r²SCAN+rVV10's value. RPBE, without dispersion, has the same sign as r²SCAN+rVV10."}, {"quantity": "segregation energy to the second atomic layer", "definition": "As for the value before, at this site.", "eV": {"r²SCAN+rVV10": -0.02, "HSE06-D3(BJ)": -0.04, "rev-vdW-DF2": -0.04, "RPBE": -0.08}, "agreement": "The slab's 3 methods with dispersion agree on the sign, and span 0.02 eV."}, {"quantity": "segregation energy to the third atomic layer (between the dimer rows)", "definition": "As for the value before, at this site.", "eV": {"r²SCAN+rVV10": -0.22, "HSE06-D3(BJ)": -0.19, "rev-vdW-DF2": -0.22, "RPBE": -0.26}, "agreement": "The slab's 3 methods with dispersion agree on the sign, and span 0.03 eV, or 14% of r²SCAN+rVV10's value. RPBE, without dispersion, has the same sign as r²SCAN+rVV10."}, {"quantity": "segregation energy to the third atomic layer (under a dimer row)", "definition": "As for the value before, at this site.", "eV": {"r²SCAN+rVV10": 0.11, "HSE06-D3(BJ)": 0.14, "rev-vdW-DF2": 0.1, "RPBE": 0.06}, "agreement": "The slab's 3 methods with dispersion agree on the sign, and span 0.04 eV, or 36% of r²SCAN+rVV10's value. RPBE, without dispersion, has the same sign as r²SCAN+rVV10."}, {"quantity": "segregation energy to the fourth atomic layer (between the dimer rows)", "definition": "As for the value before, at this site.", "eV": {"r²SCAN+rVV10": -0.15, "HSE06-D3(BJ)": -0.14, "rev-vdW-DF2": -0.15, "RPBE": -0.16}, "agreement": "The slab's 3 methods with dispersion agree on the sign, and span 0.01 eV, or 7% of r²SCAN+rVV10's value. RPBE, without dispersion, has the same sign as r²SCAN+rVV10."}, {"quantity": "segregation energy to the fourth atomic layer (under a dimer row)", "definition": "As for the value before, at this site.", "eV": {"r²SCAN+rVV10": 0.1, "HSE06-D3(BJ)": 0.1, "rev-vdW-DF2": 0.08, "RPBE": 0.06}, "agreement": "The slab's 3 methods with dispersion agree on the sign, and span 0.02 eV. RPBE, without dispersion, has the same sign as r²SCAN+rVV10."}, {"quantity": "segregation energy to the sixth atomic layer", "definition": "As for the value before, at this site.", "eV": {"r²SCAN+rVV10": -0.02, "HSE06-D3(BJ)": -0.02, "rev-vdW-DF2": -0.02, "RPBE": -0.03}, "agreement": "The slab's 3 methods with dispersion agree on the sign, and span 0.00 eV."}, {"quantity": "segregation energy to the top atomic layer, with that site's Br gone to the gas as ½ Br₂", "definition": "The energy of the slab with a bare Al atom in its top layer and of half a Br₂ molecule, less that of the wholly covered slab with the Al atom in the ninth atomic layer.", "eV": {"r²SCAN+rVV10": 1.09, "HSE06-D3(BJ)": 0.95, "rev-vdW-DF2": 1.02, "RPBE": 0.59}, "agreement": "The slab's 3 methods with dispersion agree on the sign, and span 0.14 eV, or 13% of r²SCAN+rVV10's value. RPBE, without dispersion, has the same sign as r²SCAN+rVV10."}], "notes": ["HSE06-D3(BJ)'s values are less sure, since the program warned of the state “Al in the top atomic layer”, the state “Al in the second atomic layer”, the state “Al in the third atomic layer (between the dimer rows)”, the state “Al in the third atomic layer (under a dimer row)”, the state “Al in the fourth atomic layer (between the dimer rows)”, the state “Al in the fourth atomic layer (under a dimer row)”, the state “Al in the sixth atomic layer” and the state “Al in the ninth atomic layer” (gap may close)."], "states": {"about": "All of these are r²SCAN+rVV10's, unless a key names another method. An atom's number is its place in the cell, and a bonded neighbour is any atom within about 1.3 times the sum of the covalent radii, which at a saddle can be a mere contact. Bader's charges are left out where their basins were doubtful, and on a slab with covalent bonds between like atoms, where their signs can mislead. Löwdin's are on another scale, and are too positive by the electrons that their orbitals miss, as their mean shows. Atoms' moments are Hirshfeld's. A slab's gap and edges are those of the whole thin slab at its k-points, surface states and underside included, so they aren't the material's own. Those points omit Γ, so they can overstate even the slab's gap, and serve only to compare states. Where a molecule has no bound empty level, its LUMO is a state of its box. The dipole is the whole cell's, and is positive where its positive end is on top.", "each": [{"state": "Al in the top atomic layer", "formula": "AlSi₂₂₃H₃₂Br₁₆", "forms_relaxed_by_dft": 1, "bonded_neighbours_Å": {"Al11": "Br271 2.27, Si12 2.49, Si23 2.52, Si27 2.53"}, "loewdin_charges_e": {"Al11": 0.3, "mean of all atoms": 0.04}, "moments_muB": {"cell": 1.0, "Si27": 0.13, "Si23": 0.11}, "gap_eV": {"r²SCAN+rVV10": 0.14, "HSE06-D3(BJ)": 0.35}, "band_edges_from_the_vacuum_eV": {"r²SCAN+rVV10": {"highest_filled": -5.94, "lowest_empty": -5.8}, "HSE06-D3(BJ)": {"highest_filled": -6.21, "lowest_empty": -5.86}}, "dipole_e_Å": -1.07, "positions_Å": "Al11 8.44 7.69 24.81; Si12 10.92 7.69 24.58; Si23 7.75 5.80 23.29; Si27 7.76 9.59 23.29; Br271 7.77 7.70 26.97"}, {"state": "Al in the second atomic layer", "formula": "AlSi₂₂₃H₃₂Br₁₆", "forms_relaxed_by_dft": 1, "bonded_neighbours_Å": {"Al23": "Si38 2.42, Si39 2.44, Si11 2.47, Si7 2.48"}, "loewdin_charges_e": {"Al23": 0.05, "mean of all atoms": 0.04}, "moments_muB": {"cell": 1.0, "Si7": 0.12}, "gap_eV": {"r²SCAN+rVV10": 0.11, "HSE06-D3(BJ)": 0.3}, "band_edges_from_the_vacuum_eV": {"r²SCAN+rVV10": {"highest_filled": -5.81, "lowest_empty": -5.7}, "HSE06-D3(BJ)": {"highest_filled": -6.07, "lowest_empty": -5.77}}, "dipole_e_Å": -0.9, "positions_Å": "Si7 8.49 3.80 24.64; Si11 8.48 7.74 24.65; Al23 7.72 5.78 23.36; Si38 5.71 5.77 22.02; Si39 9.61 5.76 21.81"}, {"state": "Al in the third atomic layer (between the dimer rows)", "formula": "AlSi₂₂₃H₃₂Br₁₆", "forms_relaxed_by_dft": 1, "bonded_neighbours_Å": {"Al38": "Si22 2.41, Si23 2.41, Si58 2.47, Si54 2.47"}, "loewdin_charges_e": {"Al38": 0.06, "mean of all atoms": 0.04}, "moments_muB": {"cell": 0.99}, "gap_eV": {"r²SCAN+rVV10": 0.07, "HSE06-D3(BJ)": 0.2}, "band_edges_from_the_vacuum_eV": {"HSE06-D3(BJ)": {"highest_filled": -6.18, "lowest_empty": -5.98}}, "dipole_e_Å": -1.05, "positions_Å": "Si22 3.70 5.77 23.35; Si23 7.83 5.76 23.35; Al38 5.77 5.77 22.11; Si54 5.77 3.81 20.60; Si58 5.76 7.72 20.60"}, {"state": "Al in the third atomic layer (under a dimer row)", "formula": "AlSi₂₂₃H₃₂Br₁₆", "forms_relaxed_by_dft": 1, "bonded_neighbours_Å": {"Al39": "Si24 2.43, Si23 2.43, Si55 2.43, Si59 2.44"}, "loewdin_charges_e": {"Al39": 0.05, "mean of all atoms": 0.04}, "moments_muB": {"cell": 0.99}, "gap_eV": {"r²SCAN+rVV10": 0.07, "HSE06-D3(BJ)": 0.23}, "band_edges_from_the_vacuum_eV": {"HSE06-D3(BJ)": {"highest_filled": -6.21, "lowest_empty": -5.98}}, "dipole_e_Å": -1.12, "positions_Å": "Si23 7.71 5.77 23.36; Si24 11.51 5.77 23.36; Al39 9.61 5.77 21.86; Si55 9.61 3.81 20.42; Si59 9.61 7.73 20.42"}, {"state": "Al in the fourth atomic layer (between the dimer rows)", "formula": "AlSi₂₂₃H₃₂Br₁₆", "forms_relaxed_by_dft": 1, "bonded_neighbours_Å": {"Al58": "Si75 2.43, Si74 2.43, Si38 2.45, Si42 2.45"}, "loewdin_charges_e": {"Al58": 0.06, "mean of all atoms": 0.04}, "moments_muB": {"cell": 0.69}, "gap_eV": {"r²SCAN+rVV10": 0.03, "HSE06-D3(BJ)": 0.13}, "band_edges_from_the_vacuum_eV": {"HSE06-D3(BJ)": {"highest_filled": -6.11, "lowest_empty": -5.98}}, "dipole_e_Å": -1.02, "positions_Å": "Si38 5.77 5.71 22.11; Si42 5.76 9.66 22.11; Al58 5.77 7.69 20.66; Si74 3.85 7.69 19.17; Si75 7.68 7.69 19.17"}, {"state": "Al in the fourth atomic layer (under a dimer row)", "formula": "AlSi₂₂₃H₃₂Br₁₆", "forms_relaxed_by_dft": 1, "bonded_neighbours_Å": {"Al59": "Si76 2.40, Si75 2.40, Si39 2.42, Si43 2.42"}, "loewdin_charges_e": {"Al59": 0.05, "mean of all atoms": 0.04}, "moments_muB": {"cell": 0.94}, "gap_eV": {"r²SCAN+rVV10": 0.05, "HSE06-D3(BJ)": 0.19}, "band_edges_from_the_vacuum_eV": {"HSE06-D3(BJ)": {"highest_filled": -6.11, "lowest_empty": -5.92}}, "dipole_e_Å": -1.02, "positions_Å": "Si39 9.61 5.69 21.84; Si43 9.61 9.68 21.84; Al59 9.61 7.69 20.46; Si75 7.58 7.69 19.18; Si76 11.64 7.69 19.18"}, {"state": "Al in the sixth atomic layer", "formula": "AlSi₂₂₃H₃₂Br₁₆", "forms_relaxed_by_dft": 1, "bonded_neighbours_Å": {"Al87": "Si71 2.42, Si103 2.42, Si102 2.43, Si75 2.43"}, "loewdin_charges_e": {"Al87": 0.05, "mean of all atoms": 0.04}, "moments_muB": {"cell": 0.91}, "gap_eV": {"r²SCAN+rVV10": 0.05, "HSE06-D3(BJ)": 0.17}, "band_edges_from_the_vacuum_eV": {"HSE06-D3(BJ)": {"highest_filled": -6.08, "lowest_empty": -5.91}}, "dipole_e_Å": -0.95, "positions_Å": "Si71 7.61 3.78 19.24; Si75 7.61 7.75 19.23; Al87 7.66 5.75 17.84; Si102 5.70 5.77 16.42; Si103 9.65 5.77 16.48"}, {"state": "Al in the ninth atomic layer", "formula": "AlSi₂₂₃H₃₂Br₁₆", "forms_relaxed_by_dft": 1, "bonded_neighbours_Å": {"Al139": "Si123 2.41, Si122 2.41, Si151 2.42, Si155 2.42"}, "loewdin_charges_e": {"Al139": 0.04, "mean of all atoms": 0.04}, "gap_eV": {"r²SCAN+rVV10": 0.02, "HSE06-D3(BJ)": 0.13}, "band_edges_from_the_vacuum_eV": {"HSE06-D3(BJ)": {"highest_filled": -6.04, "lowest_empty": -5.91}}, "dipole_e_Å": -0.81, "positions_Å": "Si122 5.71 7.69 15.13; Si123 9.66 7.69 15.19; Al139 7.71 7.69 13.77; Si151 7.69 5.72 12.37; Si155 7.69 9.66 12.37"}, {"state": "Al in the top atomic layer, without that site's Br", "formula": "AlSi₂₂₃H₃₂Br₁₅", "forms_relaxed_by_dft": 1, "bonded_neighbours_Å": {"Al11": "Si27 2.40, Si23 2.40, Si12 2.47"}, "loewdin_charges_e": {"Al11": 0.34, "mean of all atoms": 0.04}, "gap_eV": {"r²SCAN+rVV10": 1.27, "HSE06-D3(BJ)": 1.69}, "band_edges_from_the_vacuum_eV": {"r²SCAN+rVV10": {"highest_filled": -5.77, "lowest_empty": -4.5}, "HSE06-D3(BJ)": {"highest_filled": -6.06, "lowest_empty": -4.37}}, "dipole_e_Å": -0.81, "positions_Å": "Al11 8.50 7.69 24.33; Si12 10.96 7.69 24.58; Si23 7.72 5.68 23.28; Si27 7.72 9.69 23.28"}, {"state": "Br₂ in the gas", "formula": "Br₂", "bonded_neighbours_Å": {"Br1": "Br2 2.29"}, "loewdin_charges_e": {"Br1": 0.03, "mean of all atoms": 0.03}, "homo_lumo_gap_eV": {"r²SCAN+rVV10": 2.65, "HSE06-D3(BJ)": 3.71}}]}, "run_times": ["a run of our DFT code that needed more memory, 8 runs (272 atoms): 410 to 2,017 s each on 16 vCPUs (AMD EPYC, Intel Xeon).", "r²SCAN+rVV10 relaxation in our DFT code, with the learned potential PET-MAD choosing the steps, 8 runs (272 atoms): 294 to 816 s each on 32 vCPUs (AMD EPYC, Intel Xeon).", "r²SCAN+rVV10 single point in our DFT code, with a search for lower electronic states, 9 runs (271 to 272 atoms): 431 to 1,293 s each on 16 vCPUs (AMD EPYC, Intel Xeon, Intel Xeon 6975P-C, Intel Xeon Platinum 8488C).", "r²SCAN+rVV10 relaxation in our DFT code, with the learned potential PET-MAD choosing the steps (271 atoms): 339 s on 16 vCPUs (Intel Xeon).", "r²SCAN+rVV10 relaxation of a molecule in our DFT code, with the learned potential PET-MAD choosing the steps (2 atoms): 43 s on 8 vCPUs (Intel Xeon).", "r²SCAN+rVV10 single point of a molecule in our DFT code, with a search for lower electronic states (2 atoms): 18 s on 8 vCPUs (AMD EPYC).", "rev-vdW-DF2 single point in our DFT code, with a search for lower electronic states, 9 runs (271 to 272 atoms): 250 to 908 s each on 16 vCPUs (AMD EPYC, AMD EPYC 9755, Intel Xeon, Intel Xeon 6975P-C).", "RPBE single point in our DFT code, with a search for lower electronic states, 9 runs (271 to 272 atoms): 110 to 953 s each on 16 vCPUs (AMD EPYC, AMD EPYC 9755, Intel Xeon).", "HSE06-D3(BJ) single point in our DFT code, with a search for lower electronic states, 6 runs (271 to 272 atoms): 39 to 48 s each on one H100.", "HSE06-D3(BJ) single point in our DFT code, with a search for lower electronic states, 3 runs (272 atoms): 757 to 1,426 s each on 32 vCPUs (AMD EPYC, Intel Xeon).", "ωB97M-V single point in our DFT code, with a search for lower electronic states (271 atoms): 146 s on one H100.", "rev-vdW-DF2 single point of a molecule in our DFT code, with a search for lower electronic states (2 atoms): 70 s on 8 vCPUs (Intel Xeon).", "RPBE single point of a molecule in our DFT code, with a search for lower electronic states (2 atoms): 7 s on 8 vCPUs (AMD EPYC).", "HSE06-D3(BJ) single point of a molecule in our DFT code, with a search for lower electronic states (2 atoms): 77 s on 8 vCPUs (Intel Xeon).", "ωB97M-V single point of a molecule in our DFT code, with a search for lower electronic states (2 atoms): 26 s on 8 vCPUs (AMD EPYC)."]}